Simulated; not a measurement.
{"formula": "Sc2Mn2Si2C", "space_group": "C2/m", "property": "magnetic ground state among collinear orders", "method": {"name": "r²SCAN", "program": "dft", "known_error": "On metals of V to Ni other than oxides and halides in our tests, it told rightly whether a magnet has a net moment or is an antiferromagnet in 82 of 96, made strong magnets' net moments 14% too large on average, and gave moments to 13 of 22 that have no magnetic order. Its competing phases and elements may have used any of our builds. Put on one zero, their energies agreed within 0.13 meV per atom in nine of ten, but about one magnetic run in fifty ended in another state."}, "notes": ["The moments are spins alone, and a site's is that within a sphere whose radius is about 0.4 of its atom's shortest bond.", "Plain r²SCAN's moments in the antiferromagnetic metals that we tested were about right where the measured ones are large, but 1 to 2 μB too high where those are about 2 μB or less. Plain r²SCAN also gives moments, small or large, to many metals that have no magnetic order."], "caution": "Some of these results are doubtful; see the notes after them.", "values": {"magnetic_order": "antiferromagnetic", "kind_of_order_is_decided_in_this_method": true, "net_moment_μB_per_formula_unit": 0.0, "site_moments_μB": {"Mn": [1.51, -1.51], "Si": [0.05, -0.05], "C": [0.15, -0.15]}, "list_of_orders": [{"order": "the ground state's order (spins opposed in none of the Mn–Mn pairs at 2.57 Å, none at 3.63 Å and all at 5.26 Å)", "energy_meV_per_magnetic_atom": -45}, {"order": "parallel spins", "energy_meV_per_magnetic_atom": 0}, {"order": "spins opposed in all of the Mn–Mn pairs at 2.57 Å, all at 3.63 Å and all at 5.26 Å", "energy_meV_per_magnetic_atom": 0.8}, {"order": "spins opposed in none of the Mn–Mn pairs at 2.57 Å, all at 3.63 Å and none at 5.26 Å", "energy_meV_per_magnetic_atom": 1.2}]}, "structure": {"cell": {"a": 10.229, "b": 3.613, "c": 6.582, "beta": 125.74}, "sites": [["Sc", "4i", 0.4337, 0, 0.7134], ["Mn", "4i", 0.2043, 0, 0.0861], ["Si", "4i", 0.1415, 0, 0.6726], ["C", "2a", 0, 0, 0]], "relaxed_in": "r²SCAN", "starting_structure": "a calculated one, made by putting other elements into a structure from the Materials Project or the Crystallography Open Database and relaxing it with the learned potential PET-OMat"}, "ground_state": {"method": "r²SCAN", "program": "dft", "energy_above_hull_meV_per_atom": 0}, "notes_on_the_results": {"notes": ["By their coarse meshes of k-points, the list's energies can be several meV off.", "Spins are parallel out to 5.13 Å, and opposed in all of the Mn–Mn pairs at 5.28 Å and in none at 5.42 Å. The spins form (001) layers 0.9 to 4.4 Å apart, two up and two down.", "This is the lowest state found from 18 collinear starts. The list's distances and energies, per Mn, are from rougher runs with fewer k-points, on the structure relaxed from parallel spins. With the two compared states relaxed and with the full k-points, this state lies 45 meV per Mn below parallel spins. The list leaves out further states, from +4.7 up."]}}